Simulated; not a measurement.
{"material": "amorphous Si₂N₂O", "defect": "interstitial Ca", "method": "These results are calculated by density functional theory, in the hybrid HSE06 unless a key names another functional. The film is modelled by 6 periodic cells, with no surface, which were chosen from 32 for a low energy, a wide gap and few dangling bonds. First the learned potential PET-MAD-S 1.6 quenched 1 from the melt at about 60 K/ps, with springs to keep hot anions from pairing; learned NEP potentials quenched 5 from the melt at about 4 K/ps and a chosen density, with springs against gas molecules, and the learned PET-MAD-S 1.6 annealed those. r²SCAN then aged each by keeping whichever of over 100 local disturbances lowered it, and r²SCAN+rVV10 relaxed it to zero stress. Plain r²SCAN then relaxed its atoms once more. Each site is a random hollow of a cell. The film only relaxes about the defect, and isn't melted or annealed with it, so an impurity that was there during growth may be bonded otherwise. The search can move the defect by a bond or more, and to another place at each charge. Our plane-wave PAW DFT code relaxed each charge at fixed volume and spin, first in r²SCAN (500 eV) from distorted starts and from the neighbouring charges' structures, and then in HSE06 (450 eV) from the best of those, at the k-point (¼, ¼, ¼), with Γ too for the band edges. Spin–orbit coupling and zero-point motion are left out. Charged cells have Kumagai and Oba's correction, and vertical levels that of Gake et al., both in our own code, with the film's dielectric constants from perturbation theory in r²SCAN, at Γ in one to three of its cells.", "known_error": "In our tests, mostly on vacancies, H and main-group guests in oxides and nitrides, a site's thermodynamic level in HSE06 moved by 0.05 eV in VASP at the same structures (root mean square), by 0.2 in a cell four times as large, and by 0.2 with 60% more starts, which moved a mean of six sites by 0.1. Most hardly moved, and a few by 1 eV or more. Those starts moved HSE06's vertical levels by 0.4 eV, and formation energies in both HSE06 and r²SCAN by 0.2, apart from two sites in Si₃N₄. Where we compared them, HSE06's gaps of such cells lay from about 1.5 eV under measured ones (SiO₂ and AlN) to about 1 over (Nb₂O₅), so whether a level near an edge is in a real film's gap isn't settled.", "check_against_measurements": "We found no measured level of an identified defect in an amorphous nitride. In HSE06, eleven vertical levels in amorphous oxides were 0.9 eV from measured absorption, photoemission and detrapping energies (root mean square), which misses our bar of 0.6, though an absorption also has the attraction that these leave out. The error in a change was 1.2 eV, against 2.1 for predicting none. HSE06's thermodynamic levels in two silicate glasses failed against redox potentials in melts: under 80% of pairs were in order, and changes were worse than predicting none. A melt compensates each charge and these cells don't, and the errors follow the defect's charge, by about 1 eV for each unit.", "definitions": "A level is the Fermi level at which two relaxed charges are equal in energy, whatever barrier lies between them. A vertical level keeps the atoms of its first charge, and has no attraction between electron and hole. Each method's edges are its own highest filled and lowest empty levels of the same cell with nothing added. They can be tail states, and they and the film's own traps can lie on the miscoordinated atoms that a fast quench leaves. U is the level at which a charge gains an electron less that at which it loses one. It is given only at sites where every carrier is on or beside the defect, and the spin on the Ca changes in both steps with no bond between anions made or broken, so its mean needn't be the difference of the mean levels. A carrier counts as spread if under about half of it lies in a sphere of 15 atoms' volume. So small a cell can't hold a shallow, hydrogen-like state. A state with no unpaired electron is spin-restricted. Each method has its own state of each charge, which is the lowest that it found, except that one with a spread carrier has to be 0.7 eV lower to count, and one with a carrier trapped elsewhere 0.5 eV. Charges that weren't tried can be lower, as the film itself can trap further carriers. A bond is any contact within 0.45 Å of the covalent radii's sum that no third atom bridges at over 80°. Formation energies have the Fermi level at the method's own valence edge, and exchange atoms with fcc Ca. They leave out what the glass itself gained, where undoing the defect shows a gain. If the Ca held all the change, its formal valence would be the charge. An atom's spin or share is that in its Voronoi cell.", "charges_tried": ["+2", "+1", "0"], "site": "3 of 6", "place_angstrom": [3.04, 2.58, 1.17], "the_host_cells_atoms_by_number_of_bonds_in_r2scan": {"N": {"2": 1, "3": 42, "4": 1}, "O": {"2": 22}, "Si": {"4": 44}}, "structure_before_relaxing_made_from_the_r2scan_host": {"lattice_angstrom": [[10.882, 0.043, 0.028], [0.043, 10.531, -0.112], [0.028, -0.112, 10.928]], "positions_angstrom": {"N1": [3.54, 1.75, 7.59], "N2": [4.37, 1.35, 4.31], "N3": [6.91, 5.54, 5.62], "N4": [8.77, 7.48, 9.7], "N5": [7.25, 0.51, 3.97], "N6": [9.35, 7.92, 1.51], "N7": [2.83, 6.59, 3.69], "N8": [6.58, 8.0, 3.61], "N9": [4.87, 3.47, 5.88], "N10": [1.33, 0.74, 10.61], "N11": [2.66, 8.43, 6.0], "N12": [3.5, 10.51, 1.54], "N13": [9.22, 5.3, 0.28], "N14": [0.47, 10.29, 5.78], "N15": [8.69, 10.05, 10.65], "N16": [6.85, 6.48, 1.31], "N17": [10.92, 7.11, 3.71], "N18": [3.89, 5.09, 1.37], "N19": [2.04, 6.16, 10.32], "N20": [1.95, 9.88, 8.11], "N21": [6.34, 1.31, 6.62], "N22": [5.47, 5.63, 9.98], "N23": [1.88, 7.98, 1.6], "N24": [10.77, 5.55, 8.6], "N25": [2.93, 4.0, 3.85], "N26": [4.69, 7.68, 1.34], "N27": [8.09, 1.67, 8.77], "N28": [4.8, 7.43, 5.56], "N29": [6.72, 2.89, 4.08], "N30": [7.58, 9.65, 8.17], "N31": [2.05, 2.85, 5.73], "N32": [10.25, -0.04, 8.55], "N33": [5.35, 5.42, 3.75], "N34": [8.02, 5.11, 8.52], "N35": [9.54, 5.86, 6.01], "N36": [0.86, 2.49, 1.92], "N37": [0.3, 8.65, 10.29], "N38": [3.69, 9.12, 3.49], "N39": [1.55, 3.73, 10.6], "N40": [7.3, 3.44, 10.73], "N41": [10.88, 4.27, 4.09], "N42": [4.73, 9.72, 7.41], "N43": [5.84, 3.13, 8.7], "N44": [8.96, 3.05, 2.29], "O45": [6.29, 0.71, 10.39], "O46": [0.34, 7.77, 7.07], "O47": [1.95, 0.72, 3.89], "O48": [6.03, 8.27, 9.91], "O49": [2.86, 8.91, 10.51], "O50": [10.34, 1.63, 4.09], "O51": [3.95, 7.26, 8.25], "O52": [1.28, 5.48, 6.0], "O53": [9.19, 1.22, 6.46], "O54": [0.64, 2.01, 7.7], "O55": [7.22, 1.41, 1.57], "O56": [8.78, 5.78, 3.1], "O57": [8.95, 8.87, 4.18], "O58": [8.04, 3.49, 6.53], "O59": [10.03, 2.57, 10.71], "O60": [1.28, 5.42, 1.89], "O61": [6.84, 9.31, 5.75], "O62": [6.55, 7.17, 7.9], "O63": [6.74, 9.43, 1.44], "O64": [3.84, 0.51, 9.84], "O65": [0.08, 9.72, 2.98], "O66": [2.2, 4.15, 8.12], "Si67": [9.97, 5.73, 4.25], "Si68": [1.35, 4.88, 9.32], "Si69": [1.69, 7.78, 10.83], "Si70": [1.44, 6.79, 2.74], "Si71": [4.1, 8.18, 6.9], "Si72": [7.39, 8.16, 8.93], "Si73": [6.05, 1.45, 4.75], "Si74": [6.26, 7.97, 1.94], "Si75": [8.14, 5.13, 6.73], "Si76": [8.88, 3.58, 0.58], "Si77": [2.27, 5.05, 0.65], "Si78": [10.57, 2.9, 3.01], "Si79": [2.83, 0.15, 0.1], "Si80": [5.19, 6.1, 0.76], "Si81": [2.08, 2.7, 7.38], "Si82": [3.43, 8.73, 1.81], "Si83": [6.05, 4.27, 4.82], "Si84": [6.04, 6.73, 4.68], "Si85": [7.97, 2.02, 7.12], "Si86": [0.76, 10.09, 9.39], "Si87": [3.78, 5.25, 3.12], "Si88": [1.28, 9.05, 6.69], "Si89": [0.08, 6.16, 6.92], "Si90": [3.43, 7.88, 4.6], "Si91": [3.47, 0.17, 8.29], "Si92": [5.33, 7.04, 9.05], "Si93": [7.73, 2.02, 2.98], "Si94": [10.62, 0.82, 7.11], "Si95": [6.78, 2.12, 9.77], "Si96": [1.5, 4.24, 4.89], "Si97": [6.36, 10.09, 7.05], "Si98": [6.67, 4.49, 9.46], "Si99": [7.17, 0.12, 0.64], "Si100": [3.39, 0.25, 3.37], "Si101": [0.43, 0.3, 4.22], "Si102": [3.54, 2.79, 4.89], "Si103": [10.03, 8.44, 3.06], "Si104": [8.55, 6.32, 1.54], "Si105": [0.7, 2.42, 0.31], "Si106": [5.05, 2.54, 7.3], "Si107": [9.27, 5.8, 9.52], "Si108": [8.68, 0.1, 9.11], "Si109": [9.56, 8.53, 10.86], "Si110": [7.42, 9.37, 4.25], "Ca111": [3.04, 2.58, 1.17]}}, "gap_in_hse06_ev": 4.23, "gap_in_r2scan_ev": 3.28, "levels": [{"charges": "+2/+1", "above_valence_edge_in_hse06_ev": 2.5, "below_conduction_edge_in_hse06_ev": 1.74, "above_valence_edge_in_r2scan_ev": 1.79}, {"charges": "+1/0", "above_valence_edge_in_hse06_ev": 2.27, "below_conduction_edge_in_hse06_ev": 1.97, "above_valence_edge_in_r2scan_ev": 1.66}, {"charges": "+2/0", "above_valence_edge_in_hse06_ev": 2.38, "below_conduction_edge_in_hse06_ev": 1.85, "above_valence_edge_in_r2scan_ev": 1.72}], "vertical_levels": [{"from_charge": "+1", "to_charge": "+2", "above_valence_edge_in_hse06_ev": 0.61, "below_conduction_edge_in_hse06_ev": 3.62}, {"from_charge": "0", "to_charge": "+1", "above_valence_edge_in_hse06_ev": 0.67, "below_conduction_edge_in_hse06_ev": 3.56}], "u_by_charge_in_hse06_ev": {"+1": -0.23}, "states_in_hse06": [{"charge": "+2", "unpaired_electrons": 0, "lowest_of_the_charges_tried_at_fermi_levels": "below 2.38 eV", "formation_energy_in_r2scan_ev": -3.25, "correction_included_in_hse06_ev": 1.62, "bonds_of_the_added_Ca": "N at 2.27, N at 2.37, N at 2.58, N at 2.60 Å", "unpaired_electrons_tried_in_either_method": [0], "starts": {"HSE06": 1, "r²SCAN": 9}, "largest_force_ev_per_angstrom": 0.017, "relaxed_positions_of_atoms_that_moved_over_0.15_angstrom": {"Ca111": [3.18, 2.6, 1.86]}}, {"charge": "+1", "unpaired_electrons": 1, "carriers": "on or beside the defect", "formation_energy_in_r2scan_ev": -1.46, "correction_included_in_hse06_ev": 0.54, "bonds_of_the_added_Ca": "N at 2.35, N at 2.40, N at 2.55, N at 2.59, Si at 2.79 Å", "atoms_with_most_spin": [{"atom": "Si79", "spin": 0.4, "from_the_added_atom_angstrom": 2.8, "bonds": "O at 1.63, N at 1.75, N at 1.76, O at 1.89, Ca at 2.79 Å"}, {"atom": "Ca111", "spin": 0.24}], "unpaired_electrons_tried_in_either_method": [1], "starts": {"HSE06": 1, "r²SCAN": 16}, "largest_force_ev_per_angstrom": 0.029, "relaxed_positions_of_atoms_that_moved_over_0.15_angstrom": {"O49": [2.89, 8.99, 10.76], "Si79": [2.87, 0.44, 0.14], "Si82": [3.39, 8.79, 1.67], "Ca111": [3.28, 2.58, 1.88]}}, {"charge": "0", "unpaired_electrons": 0, "carriers": "on or beside the defect", "lowest_of_the_charges_tried_at_fermi_levels": "above 2.38 eV", "formation_energy_in_r2scan_ev": 0.2, "bonds_of_the_added_Ca": "N at 2.32, N at 2.38, N at 2.54, Si at 2.56, N at 2.63, N at 2.78 Å", "other_minima": [{"uncorrected_energy_over_this_in_hse06_ev": 0.17, "unpaired_electrons": 0}, {"uncorrected_energy_over_this_in_hse06_ev": 0.66, "unpaired_electrons": 2, "carriers": "some trapped elsewhere in the film"}], "unpaired_electrons_tried_in_either_method": [0, 2], "starts": {"HSE06": 3, "r²SCAN": 33}, "largest_force_ev_per_angstrom": 0.028, "relaxed_positions_of_atoms_that_moved_over_0.15_angstrom": {"N10": [1.35, 0.87, 10.47], "N38": [3.71, 9.07, 3.35], "O49": [3.06, 8.64, 10.67], "O64": [3.9, 0.24, 9.78], "Si79": [3.06, 1.05, 0.08], "Si82": [3.37, 8.82, 1.47], "Ca111": [3.26, 2.67, 2.05]}}]}